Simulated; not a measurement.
{"formula": "HfVO4", "space_group": "P2/c", "property": "relaxed structure and formation energy", "method": {"name": "r²SCAN+U (U = 1 eV on V)", "program": "dft", "known_error": "On oxides and halides with a U in our tests, it missed measured formation enthalpies by 0.03 eV per atom and volumes by 1% on average. Its competing phases and elements may have used any of our builds. Put on one zero, their energies agreed within 0.13 meV per atom in nine of ten, but about one magnetic run in fifty ended in another state."}, "notes": ["A learned potential took the relaxation's first steps, and DFT finished it. No distortion of lower symmetry was looked for, except any that an order of spins or orbitals brings, so the crystal may be unstable against one.", "The values with spin–orbit coupling rest on a further run, with no atom moved and the spins started along c. All the others leave it out.", "The hull is built from a list of measured and predicted phases of these elements, in the same method. Most of those were relaxed by a learned potential and then loosely by DFT, which in a few left the potential's cell as it was.", "The energies of the metals with a U, and of O₂, F₂ and Cl₂, each have a shift that is fitted to measured formation enthalpies.", "A label such as O1 counts that element's sites, in the structure's order.", "The formation energy is relative to hcp Hf, V's fitted energy and O₂'s fitted energy.", "Its gap is called direct or indirect in the zone of the magnetic cell, which is twice as large as the crystal's primitive cell and folds its bands.", "In our tests on six oxides and oxyhalides of Ti or V with one d electron, the gap in r²SCAN with a U was 0.1 to 0.7 eV too narrow in three, but about 0.8 too wide in the three whose measured gaps are only 0.1 to 0.2 eV.", "r²SCAN+U can choose the wrong magnetic order, or give one to a crystal that really has none.", "A U can give moments to a compound with one d electron that really has none, as it does the metal SrVO₃, and VO₂, whose ions really pair."], "caution": "Some of these results are doubtful; see the notes after them.", "structure": {"cell": {"a": 4.852, "b": 5.116, "c": 5.002, "beta": 96.78}, "sites": [["Hf", "2e", 0, 0.2389, 0.25], ["V", "2f", 0.5, 0.6985, 0.25], ["O", "4g", 0.2365, 0.0789, 0.5948], ["O", "4g", 0.2527, 0.4359, 0.9822]], "relaxed_in": "r²SCAN+U (U = 1 eV on V)", "before_relaxation": {"source": "a calculated one from the Alexandria database", "space_group": "P2/c", "cell": {"a": 4.913, "b": 5.172, "c": 5.034, "beta": 97.01}, "sites": [["Hf", "2e", 0, 0.2363, 0.25], ["V", "2f", 0.5, 0.6954, 0.25], ["O", "4g", 0.2337, 0.0788, 0.5934], ["O", "4g", 0.2528, 0.4352, 0.9895]]}}, "values": {"formation_energy_eV_per_atom": -3.169, "energy_above_hull_meV_per_atom": 13, "band_gap_eV": 1.18, "gap_is_direct": false, "least_direct_gap_eV": 1.35, "density_g_per_cm3": 7.9, "volume_Å3_per_atom": 10.28, "magnetic_order": "antiferromagnetic", "kind_of_order_is_decided_in_this_method": true, "net_moment_μB_per_formula_unit": 0.0, "formation_energy_with_spin_orbit_eV_per_atom": -3.166, "band_gap_with_spin_orbit_eV": 1.18, "dimensions_of_bonding": 3, "is_polar": false, "nearest_neighbours_Å": {"V–O": 1.82, "Hf–O": 2.12}, "neighbours": {"Hf": "8 O at 2.12 to 2.30 Å", "V": "6 O (2 at 1.82, 2 at 1.89 and 2 at 2.16 Å)", "O1": "1 V at 1.82 Å and 2 Hf at 2.12 and 2.18 Å", "O2": "2 V at 1.89 and 2.16 Å and 2 Hf at 2.17 and 2.30 Å"}, "shortest_distances_of_other_pairs_Å": {"V–V": 3.22, "Hf–V": 3.29, "Hf–Hf": 3.5}, "lowest_mixture_of_other_formulas": [{"formula": "HfO2", "space_group": "P2_1/c", "share_of_atoms": 0.5, "formation_energy_eV_per_atom": -3.9, "structure_is_from": "the Materials Project"}, {"formula": "VO2", "space_group": "P2_1/c", "share_of_atoms": 0.5, "formation_energy_eV_per_atom": -2.465, "structure_is_from": "our own calculations"}], "energy_above_that_mixture_meV_per_atom": 13}, "notes_on_the_results": {"notes": ["The lowest orders that were compared lie within 1 meV per magnetic atom of each other, so in this method the crystal would order only below about 10 K, if at all, unless other pairs of spins couple more strongly.", "Through its 8 O, Hf shares edges with 4 Hf and 4 V, and corners with 4 V. Through its 6 O, V shares edges with 4 Hf and 2 V, and corners with 4 Hf.", "Another structure of this formula, one from Alexandria in space group C2/m, lies 35 meV per atom above the crystal.", "Occupations of the d shells' natural orbitals, out of 1 for each spin, with U = 1 eV on V: V, majority 0.98, 0.33, 0.32, 0.24, 0.22 and minority 0.29, 0.28, 0.19 × 2, 0.11.", "The electrons with a U may settle in several states, and this is the lowest that a search found in this cell."]}, "run_times": {"relaxation_and_ground_state": ["The learned potential PET-OMat, first guess at the structure, which DFT may not use (12 atoms): 10 s on 4 vCPUs (Intel Xeon).", "r²SCAN+U single point, 9 runs: from 9 s (12 atoms, 144 k-points, light settings) to 22 s (12 atoms, 144 k-points, spin-polarised, light settings) on 4 vCPUs (AMD EPYC), summing to 2.2 min.", "r²SCAN+U single point, 13 runs (spin-polarised): from 10 s (24 atoms, 80 k-points, light settings) to 43 s (24 atoms, 160 k-points) on 16 vCPUs, summing to 3.4 min.", "r²SCAN+U search for the lowest filling of the orbitals, 2 runs (spin-polarised, light settings): 10 s (24 atoms, 12 k-points) and 18 s (12 atoms, 3×3×3 k-mesh) on 4 vCPUs (AMD EPYC).", "r²SCAN+U relaxation (12 atoms, 144 k-points, spin-polarised, 8 steps): 18 s on 16 vCPUs (AMD EPYC).", "r²SCAN+U single point with band energies, 4 runs (24 atoms, spin-polarised): from 13 s (24 k-points, bands at 13 k-points) to 32 s (160 k-points, bands at 92 k-points) on 16 vCPUs (AMD EPYC), summing to 96 s.", "r²SCAN+U+SOC single point with band energies (24 atoms, 24 k-points, bands at 13 k-points): 1.9 min on 16 vCPUs (AMD EPYC).", "Together these used 2.1 vCPU-hours."]}}